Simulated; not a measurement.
{"formula": "V2O5", "space_group": "C2/c", "property": "lattice thermal conductivity", "of": {"temperature_K": 300}, "method": {"name": "the phonons' Boltzmann equation with three-phonon, four-phonon and isotope scattering, and wave-like tunnelling between branches, on forces from r²SCAN", "program": "The DFT code, phono3py 4.13 and FourPhonon 1.3, with our own scripts for the force constants", "known_error": "In our test of r²SCAN near 300 K on 44 crystals that are bonded in three dimensions, it lay typically 13% above single crystals' measured values and 50% above polycrystals', and one in ten was off by a factor of 2."}, "notes": ["The conductivity is a mean over directions, for the perfect lattice as it is at 0 K, whether or not that survives to this temperature.", "The force constants were fitted to the forces in 100 randomly displaced supercells, with Born charges found by perturbation theory with r²SCAN.", "The strongest bonds set the cubic forces' share, which says little of a loosely held atom.", "The carriers' medians are weighted by the heat that each mode carries, and that of the free path needn't be the product of the other two. These medians follow whichever modes still carry the heat, so more scattering can raise them.", "Branches are counted from the lowest at each wavevector.", "The phonons' mesh has 594 wavevectors, and a listed mode's share of the heat is that of all its equivalent wavevectors together. The modes nearest Γ also stand for the longer waves that the mesh misses, so their shares, and those of the lowest frequencies, depend on the mesh.", "Tunnelling between branches is in the conductivity, and is left out of the shares of the heat and of the medians. Tunnelling isn't calculated again for any figure in grains, with one isotope or without four-phonon scattering.", "The grains' walls are taken to scatter every phonon.", "Wavevectors q are in the reciprocal axes of the conventional cell.", "The remaining notes are on the crystal's structure and ground state.", "A real form can lie above another if it is made at high pressure or temperature. DFT can also misrank two forms, as r²SCAN puts rutile above anatase, and hcp Co above bcc.", "The gap in r²SCAN is typically 20 to 30% too narrow, by our tests."], "caution": "The crystal's structure or ground state is in some doubt; see the notes after the results.", "values": {"conductivity_W_per_m_K": 6.9, "conductivity_by_axis_W_per_m_K": {"a": 9.0, "b": 6.5, "c": 5.9}, "principal_conductivities_W_per_m_K": [5.0, 6.5, 9.2], "isotopically_pure_conductivity_W_per_m_K": 6.9, "conductivity_in_100_nm_grains_W_per_m_K": 5.4, "lattice_thermal_diffusivity_mm2_per_s": 2.4, "isochoric_heat_capacity_MJ_per_m3_K": 2.88, "heat_carriers": {"median_free_path_nm": 16, "median_speed_km_per_s": 3.8, "median_lifetime_ps": 3.5, "percent_of_heat_capacity_that_carries_half_the_heat": 1.4}, "frequency_below_which_heat_is_carried_cm-1": {"50%": 101, "90%": 323}, "percent_of_heat_by_frequency_cm-1": {"0 to 50": 19, "50 to 100": 30, "100 to 150": 18, "150 to 200": 10, "200 to 250": 7, "250 to 300": 4, "300 to 350": 3, "350 to 400": 3, "400 to 450": 1, "over 450": 5}, "percent_of_heat_by_branch": {"1": 17, "2": 28, "3": 21, "4": 5, "5": 4, "6": 4, "7 to 42": 21}, "modes_that_carry_the_most_heat": [{"branch": 3, "at": "q = (0, 1/11, 0)", "equivalent_wavevectors": 2, "frequency_cm-1": 48, "speed_km_per_s": 7.3, "lifetime_ps": 26, "percent_of_heat": 3.2}, {"branch": 2, "at": "q = (0, 0, 1/9)", "equivalent_wavevectors": 2, "frequency_cm-1": 27, "speed_km_per_s": 4.0, "lifetime_ps": 55, "percent_of_heat": 2.2}, {"branch": 2, "at": "q = (1/3, 1/11, 0)", "equivalent_wavevectors": 4, "frequency_cm-1": 54, "speed_km_per_s": 4.6, "lifetime_ps": 19, "percent_of_heat": 2.2}, {"branch": 2, "at": "q = (0, 1/11, 0)", "equivalent_wavevectors": 2, "frequency_cm-1": 28, "speed_km_per_s": 4.2, "lifetime_ps": 50, "percent_of_heat": 2.0}, {"branch": 3, "at": "q = (0, 0, 1/9)", "equivalent_wavevectors": 2, "frequency_cm-1": 45, "speed_km_per_s": 6.3, "lifetime_ps": 20, "percent_of_heat": 2.0}, {"branch": 2, "at": "q = (1/3, 0, 0)", "equivalent_wavevectors": 2, "frequency_cm-1": 41, "speed_km_per_s": 4.1, "lifetime_ps": 29, "percent_of_heat": 1.8}, {"branch": 1, "at": "q = (1/3, 0, 0)", "equivalent_wavevectors": 2, "frequency_cm-1": 36, "speed_km_per_s": 3.9, "lifetime_ps": 33, "percent_of_heat": 1.8}, {"branch": 3, "at": "q = (1/3, 0, −1/9)", "equivalent_wavevectors": 2, "frequency_cm-1": 95, "speed_km_per_s": 8.7, "lifetime_ps": 7.2, "percent_of_heat": 1.8}], "heat_capacity_weighted_anharmonic_linewidth_percent_of_frequency": 2.2, "cubic_forces_at_classical_thermal_displacements_percent_of_harmonic": 14, "four_phonon_percent_of_heat_carrying_phonons_scattering": 5, "tunnelling_percent_of_conductivity": 10}, "measured": ["Measured on V2O5 (Pmmn): thermal conductivity 4.4 W/(m K) (298 K)."], "structure": {"cell": {"a": 11.847, "b": 4.647, "c": 5.344, "beta": 103.82}, "sites": [["V", "8f", 0.1413, 0.239, 0.2401], ["O", "4e", 0, 0.1146, 0.25], ["O", "8f", 0.1094, 0.4378, 0.9822], ["O", "8f", 0.2039, 0.0679, 0.6327]], "relaxed_in": "r²SCAN", "starting_structure": "a calculated one from the Materials Project"}, "ground_state": {"method": "r²SCAN", "program": "dft", "energy_above_hull_meV_per_atom": 49, "magnetic_order": "none"}, "notes_on_the_results": {"notes": ["The direction of the lowest principal value lies 14° from the normal to a and b.", "The conductivity would be 5% higher without four-phonon scattering, and 1% lower in the relaxation-time approximation.", "Our own correction for the longest sound waves, which phono3py's mesh samples poorly, gives 11% of the conductivity.", "A separate calculation of its harmonic spectrum, by frozen waves, found no imaginary mode at its own wavevectors.", "The remaining notes are on the crystal's structure and ground state.", "The crystal lies 49 meV per atom above another structure of this formula, one from our own calculations in space group P4/n."]}, "run_times": {"this_property": ["Drawing of randomly displaced supercells: 2 s on 4 vCPUs (AMD EPYC).", "r²SCAN single point, 100 runs: from 7 s (56 atoms, 12 k-points) to 43 s (70 atoms, 36 k-points) on 16 vCPUs (AMD EPYC), summing to 22 min.", "r²SCAN single point, 4 runs (42 atoms, 12 k-points): 20 to 23 s each on 4 vCPUs (AMD EPYC), summing to 86 s.", "r²SCAN DFPT permittivity and Born charges with their ground state (14 atoms, 120 k-points, further k-points of its own for the field's response): 9 s on 16 vCPUs (AMD EPYC).", "phono3py and FourPhonon, phonon Boltzmann transport with three-phonon scattering and randomly sampled four-phonon processes, after a fit of force constants to given forces (14 atoms, 594 three-phonon q-points): 6.8 min on 16 vCPUs (Intel Xeon).", "Together these used 7.7 vCPU-hours."]}}